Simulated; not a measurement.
{"formula": "Sr3In5", "space_group": "Cmcm", "property": "orbital make-up of the electronic states", "method": {"name": "r²SCAN, with Löwdin's projections of the states", "program": "our DFT code", "known_error": "In our tests on 61 crystals, our DFT code and VASP agreed within 0.05 eV on a centre and 1 point on a share nine times in ten, but another choice of orbitals often changes a share by 10 to 60% of itself, and typically moves a centre by 0.1 eV, or by 0.3 for an early metal's d and 0.7 for a metal's p."}, "notes": ["Our DFT code projects the states on free atoms' orbitals, made orthogonal by Löwdin's method, and our own script averages over energy, so counts and shares are approximate.", "A shell's centre is the mean energy of the middle 80% of its filled states, over all its element's atoms, and its marks are the means around their 10% and 90% points. Its count includes its share of the bonds, so a formally empty shell has one too.", "Energies are from the Fermi level, and states are counted down to −17 eV. A shell may have gaps between its marks, so its centre is a mean and needn't be a level. Weight in a distant band can pull a mark far out, and the centre too.", "Densities of states are of both spins, and are converged to about 5%, except beside narrow peaks and in dips. Those at the Fermi level are averaged over about 0.1 eV, so beside a steep edge they take in its tail.", "The rest of the states lies in shells that aren't named, such as most elements' outer s, or in no orbital, as between the atoms. Most metals' empty p shells aren't projected on, so their neighbours' counts and shares take in part of that weight.", "The empty d shell of Sr is projected on for the shares, and not for the counts.", "The d shell of Sr is wide enough to take in part of the neighbours' states, so its weight at the Fermi level can be too high.", "These states are calculated without spin–orbit coupling, which would split In 5p."], "structure": {"cell": {"a": 4.981, "b": 12.007, "c": 16.772}, "sites": [["Sr", "4c", 0, 0.1347, 0.25], ["Sr", "8f", 0, 0.412, 0.1091], ["In", "4c", 0, 0.8443, 0.25], ["In", "8f", 0, 0.1162, 0.0333], ["In", "8f", 0, 0.2914, 0.6013]], "relaxed_in": "r²SCAN", "starting_structure": "a calculated one from the Materials Cloud three-dimensional crystals database, as copied in the data set Massive Atomic Diversity"}, "values": {"filled_shells": {"In 5s": {"electrons_per_atom": 1.2, "centre_eV": -5.61, "lower_mark_eV": -7.8, "upper_mark_eV": -2.4}, "In 5p": {"electrons_per_atom": 2.6, "centre_eV": -2.11, "lower_mark_eV": -5.9, "upper_mark_eV": -0.5}}, "states_at_the_fermi_level_per_eV_per_atom": 0.28, "mean_states_per_eV_per_atom_in_ranges_from_the_fermi_level": {"−1.5 to 0 eV": 0.56, "−0.3 to 0 eV": 0.32, "0 to 0.3 eV": 0.27, "0 to 1.5 eV": 0.5}, "shares_at_the_fermi_level_percent": {"In 5p": 55, "Sr 4d": 34, "In 5s": 6, "the rest": 4}, "states_at_the_fermi_level_per_eV_per_atom_of_its_element": {"Sr 4d": 0.26, "In 5s": 0.026, "In 5p": 0.25}}, "ground_state": {"method": "r²SCAN", "program": "our DFT code", "energy_above_hull_meV_per_atom": 3, "magnetic_order": "none"}, "notes_on_the_results": {"notes": ["Within 1.5 eV of the Fermi level the density of states, per eV and atom and averaged over about 0.1 eV, is highest (0.84) at −0.80 eV. It stays above half of that from −2.08 to −0.38 eV. Within 1.5 eV of the Fermi level it is lowest (0.26) at +0.20 eV."]}, "run_times": {"this_property": ["Our DFT code, r²SCAN single point with density of states, 2 runs (16 atoms, 192 k-points, 784-point k-mesh for the density of states): 69 to 74 s each on 16 vCPUs (AMD EPYC).", "Of these, the runs added for the analysis of the shells (methods run: r²SCAN) used 18 vCPU-minutes.", "Of these, the runs added for the analysis of the Fermi level (methods run: r²SCAN) used 20 vCPU-minutes.", "A calculation may also rest on runs that weren't added for it."]}}